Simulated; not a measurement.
{"formula": "YScAu", "space_group": "Pnma", "property": "electric field gradients and quadrupole couplings", "method": {"name": "r²SCAN", "program": "dft", "known_error": "These runs use's own PAW data, which differ from the ground state's."}, "notes": ["The gradients are for atoms at rest. Vzz is the tensor's principal value of largest size. A coupling is the size of eQVzz/h, for the isotope's tabulated quadrupole moment Q (Stone, IAEA, INDC(NDS)-0833, 2021).", "Spin–orbit coupling is left out, which can move the gradients at and beside Au. In our tests it moved some heavy elements' by next to nothing, and Bi's in Bi₂Se₃ by over half."], "caution": "Some of these results are doubtful; see the notes after them.", "values": {"sites": {"Y": {"Vzz_1e21_V_per_m2": -2.3, "asymmetry": 0.84}, "Sc": {"Vzz_1e21_V_per_m2": 1.76, "asymmetry": 0.44, "isotope": "45Sc", "quadrupole_coupling_size_MHz": 9.35, "highest_NQR_line_MHz": 1.96}, "Au": {"Vzz_1e21_V_per_m2": 26.3, "asymmetry": 0.62, "Vzz_axis": "at 20° to its shortest bond (to Sc)", "isotope": "197Au", "quadrupole_coupling_size_MHz": 348, "highest_NQR_line_MHz": 185}}}, "structure": {"cell": {"a": 7.055, "b": 4.773, "c": 8.472}, "sites": [["Y", "4c", 0.0209, 0.25, 0.1785], ["Sc", "4c", 0.142, 0.25, 0.5767], ["Au", "4c", 0.258, 0.25, 0.8967]], "relaxed_in": "r²SCAN", "starting_structure": "a guess, made by putting other elements into another crystal's structure, and relaxing or resizing it with learned potentials"}, "ground_state": {"method": "r²SCAN", "program": "dft", "energy_above_hull_meV_per_atom": 0, "magnetic_order": "none"}, "notes_on_the_results": {"notes": ["By Löwdin's projections in the DFT code, Au's d orbitals hold 9.50 electrons, and dxy + dx²−y² − (dxz + dyz)/2 − dz² is 0.00, with z along the axis of Vzz. These counts move charge from anions to cations, so they compare only between sites with like neighbours, and to about 0.03 electron. A positive imbalance makes Vzz more positive, but uneven p orbitals, which aren't counted, often outweigh it.", "The gradient at Au is less sure than the known error says. Those of linear gold(I) were 11 to 38% too small, and those of square-planar gold(III) up to 1.9 mm/s off, most of all where the measured one is near zero.", "At Y and Sc, a coarser mesh of k-points may change the gradient by up to a quarter, or by 0.04 × 10²¹ V/m² where it is small.", "Where the asymmetry is near 1, Vzz's sign and axis say little.", "The remaining notes are on the crystal's structure and ground state.", "Learned potentials relaxed some other structures of this formula and put them higher, and DFT didn't calculate them, so one may still be lower."]}, "run_times": {"this_property": ["r²SCAN single point with electric field gradients (12 atoms, 672 k-points): 3.4 min on 4 vCPUs (Intel Xeon).", "r²SCAN single point with electric field gradients on a coarser k-mesh as a check (12 atoms, 320 k-points): 68 s on 4 vCPUs (Intel Xeon).", "r²SCAN single point (12 atoms, 320 k-points): 19 s on 16 vCPUs (Intel Xeon).", "Together these used 23 vCPU-minutes."]}}